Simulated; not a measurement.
{"formula": "Fe3Ni2N", "space_group": "P4_132", "property": "electric field gradients and quadrupole couplings", "method": {"name": "r²SCAN", "program": "our DFT code", "known_error": "In our tests on 74 crystals, none a known magnet or with a U, 83 quadrupole couplings lay typically 10% from the measured ones, but small ones can be far off, and in four salts with nearly degenerate d orbitals Fe's Mössbauer splittings were mostly 1.6 to 3 times too large."}, "notes": ["The gradients are for atoms at rest. Vzz is the tensor's principal value of largest size. A coupling is the size of eQVzz/h, for the isotope's tabulated quadrupole moment Q (Stone, IAEA, INDC(NDS)-0833, 2021).", "The gradient at Ni is less sure than the known error says. In our repeats of gradients over 0.3 × 10²¹ V/m² that passed our other checks, our DFT code's and VASP's sizes differed by over a quarter at 17 of 48 sites of Ni and 12 of 44 of Ir, against 4% of all others.", "The gradients are those of the magnetic state, whose order, uneven filling of the orbitals or slight distortion can give a site a gradient or an asymmetry that the structure's symmetry forbids. Where it makes a site's atoms differ, the largest is given. An NQR line leaves out the hyperfine field of that order, which would split it.", "The remaining notes are on the crystal's structure and ground state.", "r²SCAN can give a metal moments that are too large, or that the real one lacks, and can choose the wrong order."], "caution": "Some of these results are doubtful; see the notes after them.", "values": {"sites": {"Fe": {"Vzz_1e21_V_per_m2": 3.15, "asymmetry": 0.19}, "Ni": {"Vzz_1e21_V_per_m2": -0.37, "asymmetry": 0.0, "isotope": "61Ni", "quadrupole_coupling_size_MHz": 1.46, "highest_NQR_line_MHz": 0.732}, "N": {"Vzz_1e21_V_per_m2": 0.99, "asymmetry": 0.0, "Vzz_axis": "along ⟨111⟩", "isotope": "14N", "quadrupole_coupling_size_MHz": 0.49, "highest_NQR_line_MHz": 0.367}}}, "structure": {"cell": {"a": 6.259}, "sites": [["Fe", "12d", 0.125, 0.2059, 0.4559], ["Ni", "8c", 0.0677, 0.0677, 0.0677], ["N", "4a", 0.375, 0.375, 0.375]], "relaxed_in": "r²SCAN", "starting_structure": "a calculated one from the Alexandria database"}, "ground_state": {"method": "r²SCAN", "program": "our DFT code", "energy_above_hull_meV_per_atom": 48, "magnetic_order": "ferromagnetic"}, "notes_on_the_results": {"notes": ["Among the atoms of N, Vzz lies along 4 different directions.", "By Löwdin's projections, N's p orbital along the axis of Vzz holds 1.44 electrons, and the two across it 1.49 each on average. These counts move charge from anions to cations, so they compare only between sites with like neighbours, and to about 0.03 electron. In our tests an imbalance of under 0.2 electron followed the gradient poorly.", "At Fe and Ni, a coarser mesh of k-points may change the gradient by up to a quarter, or by 0.04 × 10²¹ V/m² where it is small."]}, "run_times": {"this_property": ["Our DFT code, r²SCAN single point with electric field gradients, 2 runs (24 atoms, spin-polarised): 87 s (500 k-points) and 97 s (864 k-points) on 16 vCPUs.", "Our DFT code, r²SCAN single point (24 atoms, 500 k-points, spin-polarised): 60 s on 16 vCPUs (AMD EPYC).", "Together these used 65 vCPU-minutes."]}}